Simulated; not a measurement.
{"formula": "Sc8SiTe4Se3", "space_group": "R-3m", "property": "Bader charges", "method": {"name": "r²SCAN, with Bader's analysis of the density", "program": "our DFT code", "known_error": "In our tests on over 100 crystals, our DFT code's and VASP's mean charges of an element differed by 0.01 e in the median, and by about 0.3 e at most, in perchlorates, where our DFT code's match a calculation with all the electrons."}, "notes": ["A Bader charge is not an oxidation state: in a salt it's usually smaller, and in an alloy it also counts how the atoms share the space.", "Our own script averages the atoms' charges, and gives any maximum of the density on a bond between two like atoms of a non-metal or metalloid to those atoms.", "Electrons between the atoms, as in an electride, count as an atom's unless the density has a maximum there.", "The values leave out spin–orbit coupling."], "values": {"mean_charges_e": {"Sc": 1.56, "Si": -2.22, "Te": -1.36, "Se": -1.61}, "mean_basin_volumes_Å3": {"Sc": 12.0, "Si": 31.2, "Te": 37.1, "Se": 30.1}}, "structure": {"cell": {"a": 7.976, "c": 19.952}, "sites": [["Sc", "6c", 0, 0, 0.2614], ["Sc", "18h", 0.1603, 0.8397, 0.071], ["Si", "3a", 0, 0, 0], ["Te", "3b", 0, 0, 0.5], ["Te", "9d", 0.5, 0, 0.5], ["Se", "9e", 0.5, 0, 0]], "relaxed_in": "r²SCAN", "starting_structure": "a calculated one from the Alexandria database"}, "ground_state": {"method": "r²SCAN", "program": "our DFT code", "energy_above_hull_meV_per_atom": 21, "magnetic_order": "none"}, "run_times": {"this_property": ["Our DFT code, r²SCAN single point with Bader charges (16 atoms, 700 k-points): 27 s on 16 vCPUs (AMD EPYC)."]}}